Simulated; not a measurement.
{"formula": "C26H20N2S6", "space_group": "P-1", "property": "refractive index and optical absorption", "method": {"name": "r²SCAN+rVV10 by independent particles, moved to HSE06's gap, without excitons, local fields, phonons or spin–orbit coupling", "program": "dft", "known_error": "In our tests on three crystals of molecules or rare-gas atoms the refractive index was 6 to 9% too high, partly because their relaxed cells are denser than the measured ones."}, "notes": ["Local fields, which are strong in a molecule or a molecular ion, would lower the index most along its bonds, and can halve the birefringence.", "The onsets rest on HSE06's gap, which is too narrow in such crystals, and leave out excitons, which lower a real edge and so take back much of that error, or reverse it. In our two tests, that gap lay 0.3 and 0.4 eV above the measured edge of absorption.", "Coordinates of k are in the reciprocal axes of the conventional cell."], "caution": "Some of these results are doubtful; see the notes after them.", "structure": {"cell": {"a": 7.348, "b": 7.725, "c": 11.104, "alpha": 72.36, "beta": 74.05, "gamma": 88.53}, "sites": [["C", "2i", 0.005, 0.4615, 0.0635], ["C", "2i", 0.0704, 0.8883, 0.2224], ["C", "2i", 0.0779, 0.0607, 0.9576], ["C", "2i", 0.0831, 0.1488, 0.8238], ["C", "2i", 0.0809, 0.3576, 0.2785], ["C", "2i", 0.1394, 0.6642, 0.8324], ["C", "2i", 0.2028, 0.8522, 0.5973], ["C", "2i", 0.2196, 0.0056, 0.141], ["C", "2i", 0.2292, 0.0945, 0.006], ["C", "2i", 0.2383, 0.2689, 0.7422], ["C", "2i", 0.3431, 0.7641, 0.5091], ["C", "2i", 0.3825, 0.2139, 0.92], ["C", "2i", 0.3865, 0.3, 0.7899], ["H", "2i", 0.0648, 0.8202, 0.3246], ["H", "2i", 0.1041, 0.9282, 0.547], ["H", "2i", 0.2416, 0.3374, 0.6405], ["H", "2i", 0.2746, 0.944, 0.6298], ["H", "2i", 0.27, 0.6704, 0.4787], ["H", "2i", 0.3357, 0.0322, 0.1771], ["H", "2i", 0.422, 0.8698, 0.4205], ["H", "2i", 0.444, 0.6905, 0.5589], ["H", "2i", 0.4984, 0.2389, 0.9567], ["H", "2i", 0.506, 0.3935, 0.7257], ["N", "2i", 0.0873, 0.7187, 0.7169], ["S", "2i", 0.1759, 0.3251, 0.401], ["S", "2i", 0.1927, 0.5012, 0.1205], ["S", "2i", 0.34, 0.7342, 0.8471]], "relaxed_in": "r²SCAN+rVV10", "starting_structure": "a measured one from the Crystallography Open Database"}, "values": {"refractive_index_at_long_wavelengths": 2.25, "electronic_permittivity": 5.23, "refractive_index_at_589_nm": 1.89, "refractive_index_at_589_nm_by_polarisation": {"at 29° from c": 1.73, "at 28° from b": 1.5, "at 24° from a": 2.44}, "birefringence_at_long_wavelengths": 0.928, "birefringence_at_589_nm": 0.938, "abbe_number": null, "onset_of_direct_absorption_at_1_per_μm_eV": 1.24, "onset_above_band_gap_eV": 0.17, "onset_of_direct_absorption_at_10_per_μm_eV": 1.76, "direct_absorption_at_589_nm_per_μm": 22, "efficiency_of_an_ideal_solar_cell_0.5_μm_thick_by_direct_absorption_percent": 22.8}, "ground_state": {"method": "r²SCAN+rVV10", "program": "dft", "energy_above_hull_meV_per_atom": 161, "magnetic_order": "none"}, "notes_on_the_results": {"notes": ["Every transition is moved up by 0.42 eV, which makes the least direct gap 1.07 eV, as in HSE06. That is also its band gap.", "The transition across r²SCAN+rVV10's least direct gap, at the zone-boundary point k = (0, 0.5, 0), is weak: its Kane energy 2|p|²/m is 0.01 eV, as a mean over polarisations. The first transition at that point whose mean Kane energy is 1 eV or more lies 1.81 eV higher.", "Some polarisation reaches 1 per μm at 1.08 eV, but from 1.47 to 1.69 eV none does, and only at 1.79 eV do they all. The first polarisation lies at 32° from b and the last at 23° from b, 37° apart. In between, the strongest absorption falls back to 0.00 per μm, at 1.62 eV.", "Up to 8 eV, the mean ε₂, smoothed by 0.1 eV, has 6 peaks, of which the lowest in energy and the most prominent are 0.37 at 1.3 eV, 7.0 at 1.9 eV, 3.6 at 2.9 eV and 4.2 at 6.0 eV.", "Light of 589 nm lies above the direct gap, so the index there is the real part of a complex one, which we haven't tested and which can change fast with the wavelength. The mean index doesn't rise from 656 nm to 486, where it is 3.01 and 2.28, so it has no Abbe number.", "The mean indices, the absorption, its onsets and the efficiency are from n and k averaged over the three principal polarisations, whose permittivities are the eigenvalues of the complex tensor. The electronic permittivity is the mean of those eigenvalues in the static limit, and so needn't be the mean index squared. At 589 nm the three polarisations have indices of 1.49, 1.77 and 2.41, and coefficients 4πk/λ of 3.7, 57 and 4.3 per μm. The principal polarisations aren't all linear here, so their indices differ from those of linear ones, which give the birefringence. The onsets that are given for single polarisations are for linear ones, which needn't be these. Where the polarisations differ much, a real film or powder can be far from their mean, depending on its grains' size and orientation. Strong transitions at lower photon energies push at least one polarisation's ε₁ near or below zero there. Local fields and those transitions' lifetimes would move and weaken that resonance, so the values at this wavelength are only rough.", "Sunlight (AM1.5G) offers 44.9 mA/cm² above the band gap of 1.07 eV, of which a film 500 nm thick on a mirror, with no reflection at its front, absorbs 32.3. With only the radiative loss of a perfect absorber with that gap, a film's efficiency would be 22.8%.", "A weaker band lies below the main absorption, and the onset at 1 per μm may be either's.", "The remaining notes are on the crystal's structure and ground state.", "Its volume ends 5% smaller than in the measured structure from which it began. The calculation leaves out thermal and zero-point expansion.", "In our tests on crystals of molecules, so narrow a gap in r²SCAN+rVV10 was typically 25 to 40% narrower than HSE06's, which may itself be too narrow."]}, "run_times": {"this_property": ["HSE06 single point with band energies (54 atoms, 24 k-points, bands at 4 k-points): 39 s on 32 vCPUs (Intel Xeon).", "r²SCAN+rVV10 single point with independent-particle optics (54 atoms, 72 k-points, 36-point k-mesh for the optics, 221 bands, k·p interpolation between the k-points): 46 s on 16 vCPUs (AMD EPYC).", "r²SCAN+rVV10 single point with independent-particle optics (54 atoms, 72 k-points, 1 k-point for the optics, 66 empty bands): 93 s on 16 vCPUs (Intel Xeon).", "Together these used 58 vCPU-minutes."]}}